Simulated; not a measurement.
{"formula": "Y2CuSi3", "space_group": "P6/mmm", "property": "optical response and colour of a metal", "method": {"name": "r²SCAN", "program": "dft", "known_error": "In our tests on 21 metals, its reflectance near 633 nm missed the measured one by 4 percentage points in the median, but by 19 to 28 in copper, TiN and AuAl₂, and in an earlier test by 38 in VN."}, "notes": ["The spectrum is that of independent particles, without local fields or spin–orbit coupling. The free electrons' damping isn't calculated, but taken as 0.1 eV. The transitions between bands are smeared by 0.1 eV, and their lifetimes, which would smooth peaks and dips, are left out.", "A reflectance is a flat surface's at normal incidence, and the colour is that of its mirror reflection in daylight. They and ε are means over polarisations. The film is free-standing and has that mean ε, and the sunlight is AM1.5G. The sphere is far smaller than the wavelength, and a value for a range is a mean over photon energy. The dip is the lowest clear local minimum from 390 to 750 nm, and its place is only rough.", "The lowest plasmon is taken as the first energy at which ε₁ rises through zero with an ε₂ under 2, or under 5 if that zero is sharp. The strongest peak of energy loss can lie far higher. Over 8 eV ε₁ often grazes zero, so the plasmon can be many eV wide, and another zero could have counted. Its energy hasn't been tested against measurement."], "values": {"unscreened_plasma_energy_of_free_electrons_eV": 3.42, "least_unscreened_plasma_energy_over_polarisations_eV": 3.03, "polarisation_of_plasmon_and_onset": "across c", "lowest_plasmon_eV": 15.6, "interband_onset_eV": null, "reflectance_percent": {"450 nm": 42, "550 nm": 56, "633 nm": 56, "650 nm": 56}, "permittivity_at_633_nm": {"ε1": 2.8, "ε2": 26}, "dip_in_reflectance": {"wavelength_nm": 410, "reflectance_percent": 41}, "interband_ε2": {"0.5 eV": 27, "0.75 eV": 14, "1 eV": 14, "1.25 eV": 19, "1.5 eV": 23, "2 eV": 25, "3 eV": 11, "5 eV": 9.6}, "colour_CIELAB": {"L*": 79, "a*": -3, "b*": 12, "C*": 12}, "sunlight_absorbed_by_an_opaque_piece_percent": 48, "daylight_through_a_10_nm_film_percent": 23, "width_of_hyperbolic_range_eV": 0.0, "absorption_of_a_small_sphere_in_water_um2_per_um3": {"400 to 700 nm": 16, "700 to 1350 nm": 4.3}, "mean_interband_ε2_from_800_to_2500_nm": 18}, "structure": {"cell": {"a": 7.947, "c": 4.102}, "sites": [["Y", "1a", 0, 0, 0], ["Y", "3f", 0.5, 0, 0], ["Cu", "2d", "1/3", "2/3", 0.5], ["Si", "6m", 0.1695, 0.339, 0.5]], "relaxed_in": "r²SCAN", "starting_structure": "a calculated one, made by putting other elements into a structure from the Materials Project or the Crystallography Open Database and relaxing it with the learned potential PET-OMat"}, "ground_state": {"method": "r²SCAN", "program": "dft", "energy_above_hull_meV_per_atom": 12, "magnetic_order": "none"}, "notes_on_the_results": {"notes": ["The free electrons' plasma energy is 3.42 eV (3.6 across c and 3.0 along c). The plasmon is given for light polarised across c, where the crystal conducts best. That polarisation's ε₁ first rises through zero at 0.85 eV, but with an ε₂ of 15 that is too damped to count as a plasmon. The lowest zero that is sharp, or has little loss, is the plasmon at 15.60 eV.", "Up to 8 eV, the mean ε₂ of the transitions between bands has local peaks of 26 at 1.8 eV and 16 at 3.6 eV. For light polarised across c, the ε₂ of the transitions between bands is already over 1 at 0.3 eV, the lowest energy that is looked at, so no onset is given. A clear window, in which it stays under 1 just above the plasmon, is looked for only where the plasmon lies under 5 eV.", "At 633 nm, by axis, ε is 4.7 + 27i across c and −1.0 + 23i along c.", "The absorption of a small sphere of it in water has no strong, clear peak between 0.5 and 5 eV, but rises to 55 μm² per μm³ by 5 eV. The sphere's plasmon needs ε₁ near −3.5 and a small ε₂.", "From 3.73 eV to 4.88 eV, ε₁ is negative for one polarisation and positive for another, and that is the widest of several such stretches. But to count as hyperbolic it has to be larger in size than ε₂ in both, and no such range is 0.05 eV wide. Within that stretch it comes nearest at 4.52 eV, where ε is −3.4 + 11i across c and 2.3 + 9.4i along c.", "The remaining notes are on the crystal's structure and ground state.", "The crystal lies 12 meV per atom above another structure of this formula, one from OQMD in space group Fmmm."]}, "run_times": {"this_property": ["r²SCAN single point with independent-particle optics (12 atoms, 396 k-points, 140 bands, k·p interpolation between the k-points): 96 s on 4 vCPUs (AMD EPYC)."]}}